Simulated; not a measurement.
{"formula": "SrCrSeO6", "space_group": "C2", "property": "piezoelectric response", "method": {"name": "r²SCAN, from the Berry phases and stresses of strained cells, the Born charges and the vibrations at Γ, at 0 K, with those charges from Berry phases, and with the electronic permittivity in HSE06, in its magnetic order and averaged over that order's domains", "program": "dft", "known_error": "In our tests of r²SCAN on three crystals like wurtzite, d₃₃ was 2 to 20% from the measured one, and a soft crystal's coefficients, or those whose electrons' and atoms' parts largely cancel, can be much further off; none of those tests was on a magnet."}, "notes": ["Perturbation theory here doesn't take r²SCAN with spin, so the electronic permittivity, on which k² and g rest in part, is HSE06's. In our tests HSE06's electronic permittivity was 5% below the measured one in MnO, and 7 to 25% below PBEsol+U's in four oxides.", "The coefficients are the independent ones of one structural domain, in Voigt's notation, with x along a and y in the plane of a and b. e is for a held strain, and d for a free crystal. Both change sign in the inverted crystal.", "The remaining notes are on the crystal's structure and ground state.", "r²SCAN can choose the wrong magnetic order, or give one to a crystal that really has none."], "caution": "Some of these results are doubtful; see the notes after them.", "values": {"largest_longitudinal_e_C_per_m2": 0.58, "largest_longitudinal_d_pC_per_N": 8.4, "largest_shear_d_pC_per_N": 21.6, "size_of_hydrostatic_d_pC_per_N": 1.8, "largest_longitudinal_g_mV_m_per_N": 64.7, "largest_thickness_coupling_k2_percent": 1.1, "largest_shear_thickness_coupling_k2_percent": 7.2, "largest_clamped_film_e31f_C_per_m2": 0.78, "largest_harvesting_figure_GPa": 4.8, "e_C_per_m2": {"e14": 0.1, "e16": 0.58, "e21": 0.15, "e22": 0.32, "e23": 0.15, "e25": -0.06, "e34": 0.08, "e36": 0.05}, "d_pC_per_N": {"d14": 13.3, "d16": 17.9, "d21": 0.1, "d22": 1.0, "d23": 0.7, "d25": -1.0, "d34": 3.7, "d36": 2.9}, "elastic_constants_GPa": {"C11": 273, "C12": 110, "C13": 58.5, "C22": 252, "C23": 54.8, "C33": 137, "C44": 41.6, "C55": 46.0, "C66": 51.1, "C15": 21.6, "C25": -20.7, "C35": 2.9, "C46": -25.3}}, "structure": {"cell": {"a": 5.018, "b": 8.44, "c": 5.384, "beta": 91.48}, "sites": [["Sr", "2a", 0, 0, 0], ["Cr", "2b", 0, 0.6734, 0.5], ["Se", "2b", 0, 0.33, 0.5], ["O", "4c", 0.1173, 0.4889, 0.6909], ["O", "4c", 0.1805, 0.1914, 0.6916], ["O", "4c", 0.2051, 0.8041, 0.6961]], "relaxed_in": "r²SCAN", "starting_structure": "a calculated one from the Alexandria database"}, "ground_state": {"method": "r²SCAN", "program": "dft", "energy_above_hull_meV_per_atom": 125, "magnetic_order": "antiferromagnetic"}, "notes_on_the_results": {"notes": ["The longitudinal e is largest in size along (x, y, z) = (0.74, 0.66, 0.07), at +0.58 C/m². Of that, +0.04 comes from the electrons with the atoms held, and +0.54 from the atoms' shifts, to which the vibration at 336 cm⁻¹ (69% O and 25% Cr, by kinetic energy) gives +0.41.", "A plate's most nearly longitudinal thickness vibration has a coupling k² of up to 1.1%, with the plate's normal along (x, y, z) = (0.62, 0.72, 0.30). Along it, the static permittivity with the cell held is 13.8, and the stiffness against stretching is 198 GPa. A shear thickness vibration's k² is up to 7.2%, with the normal along (x, y, z) = (0.82, 0.00, 0.57). Its motion is along (x, y, z) = (0.00, 1.00, 0.00), with an e of 0.49 C/m² in size and a stiffness at zero field of 24.2 GPa. The static permittivity along that normal is 14.4.", "In a film that its substrate holds in the plane, the transverse coefficient e₃₁,f, which is the charge on its faces for a stretch in the plane, is up to 0.78 C/m² in size, with the film's normal along (x, y, z) = (0.80, 0.40, 0.44). With that normal, e₃₁,f is −0.78 C/m² for a stretch along (x, y, z) = (−0.39, 0.91, −0.13), against −0.18 for one across that. Of the −0.78, −0.03 comes from the electrons with the atoms held, and −0.75 from the atoms' shifts, to which the vibration at 336 cm⁻¹ (69% O and 25% Cr, by kinetic energy) gives −0.70. The harvesting figure e₃₁,f²/ε is up to 4.8 GPa, with the normal along (x, y, z) = (0.69, 0.35, 0.63), where e₃₁,f is 0.75 C/m² in size and the film's relative permittivity is 13.4.", "In size, the largest longitudinal d is 8.4 pC/N, along (x, y, z) = (0.74, 0.59, 0.33). The largest voltage coefficient g of a plate with electrodes on its faces, which is d over the free crystal's permittivity, both along its normal, is 64.7 mV m/N, along (x, y, z) = (0.62, 0.62, 0.48). The largest shear coefficient of any cut is 21.6 pC/N in size, with the field along (x, y, z) = (0.91, 0.00, 0.41), and the shear in a plane that contains the field. The hydrostatic coefficient, which is the polarisation that an equal pressure on all sides gives, is 1.8 pC/N in size. For a field along the polar axis, in whichever sense gives the larger result, the least of the three principal strain coefficients is −0.7 pC/N. That is no further from zero than its error of 0.8 pC/N, so its sign isn't settled.", "For comparison, the crystal was relaxed again and calculated wholly in PBEsol, with a U of 2.8 eV on Cr. Its volume there is 0.5% smaller. Its gap on the k-mesh is then 1.11 eV. That gives a largest longitudinal e of 0.71 C/m² and d of 13.1 pC/N. That relaxation, and any run in PBEsol with phonons or Berry phases, count in this record's times, but not in its values.", "The remaining notes are on the crystal's structure and ground state.", "Without a U, the gap in r²SCAN of a compound with moments on an open d shell can be several times too narrow."]}, "run_times": {"this_property": ["r²SCAN finite-difference Γ-point phonons with their ground state (18 atoms, 108 k-points, spin-polarised): 21 min on 16 vCPUs (Intel Xeon).", "r²SCAN single point with Berry-phase polarisation, 68 runs (18 atoms, spin-polarised): from 40 s to 1.7 min (both of those: 200 k-points) on 16 vCPUs (Intel Xeon), summing to 74 min.", "HSE06 single point (18 atoms, 45 k-points, spin-polarised): 2.4 min on 16 vCPUs (Intel Xeon).", "HSE06 DFPT permittivity and Born charges with their ground state (18 atoms, 45 k-points, further k-points of its own for the field's response, spin-polarised): 8.2 min on 32 vCPUs (Intel Xeon).", "PBEsol+U single point, 4 runs (18 atoms, spin-polarised): from 25 s (24 k-points, light settings) to 40 s (48 k-points) on 4 vCPUs (Intel Xeon), summing to 2.1 min.", "PBEsol+U search for the lowest filling of the orbitals, 2 runs (18 atoms, 12 k-points, spin-polarised, light settings): 22 to 57 s each on 4 vCPUs (Intel Xeon).", "PBEsol+U relaxation, 2 runs (18 atoms, spin-polarised): 23 s (48 k-points, 9 steps) and 69 s (200 k-points, 2 steps) on 16 vCPUs (Intel Xeon).", "PBEsol+U single point with band energies, 3 runs (18 atoms, 200 k-points, spin-polarised): from 49 s (bands at 15 k-points) to 83 s (bands at 186 k-points) on 16 vCPUs (Intel Xeon), summing to 3.5 min.", "PBEsol+U DFPT Γ-point phonons, permittivity and Born charges with their ground state (18 atoms, 120 k-points, further k-points of its own for the field's response, spin-polarised): 14 min on 16 vCPUs (Intel Xeon).", "PBEsol+U single point with Berry-phase polarisation, 13 runs (18 atoms, 175 k-points, spin-polarised): 35 to 78 s each on 16 vCPUs (Intel Xeon), summing to 11 min.", "Together these used 38 vCPU-hours."]}}